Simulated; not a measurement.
{"formula": "Sr2CaAg2Al7", "space_group": "R-3m", "property": "surface energy and work function", "of": {"face": "(0 0 0 1)", "termination": "half a plane of Al, with Sr at 0.64 Å beneath it as cut"}, "method": {"name": "r²SCAN on a slab", "program": "dft", "known_error": "In our r²SCAN tests, work functions were 0.2 eV too low on average and up to 0.7 (37 faces of 16 crystals), and five elements' mean surface energies within 21% of measurement; compounds' are untested."}, "notes": ["The surface stress is rough: in our test on one face of a metal, it went from 0.8 to 1.9 N/m with the mesh and the thickness.", "The cut leaves half of one plane on each side, and a face that ends in a whole plane can have very different values.", "The cut breaks 31.9 Sr–Al (3.36 to 3.43 Å), 10.6 Al–Al (2.91 Å) and 10.6 Sr–Sr (3.54 Å) bonds per nm², for the two new faces together.", "The slab is bare and stoichiometric. A learned potential (PET-OMat) chose its cut and starting positions, from which r²SCAN relaxed it. A reconstruction may have been missed, and no other thickness was tried."], "values": {"surface_energy_J_per_m2": 0.76, "work_function_eV": 2.48, "tensile_surface_stress_averaged_over_directions_N_per_m": 1.8, "outer_atoms_move_out_from_slab_middle_A": {"Al": -0.32}}, "structure": {"cell": {"a": 5.71, "c": 27.244}, "sites": [["Sr", "6c", 0, 0, 0.1432], ["Ca", "3a", 0, 0, 0], ["Ag", "6c", 0, 0, 0.3356], ["Al", "3b", 0, 0, 0.5], ["Al", "18h", 0.1644, 0.8356, 0.2539]], "relaxed_in": "r²SCAN", "starting_structure": "a calculated one from the Open Quantum Materials Database", "slab": {"atoms": 48, "thickness_A": 18.2, "surface_cell": {"a": 5.71, "b": 9.89, "gamma": 90.0}}}, "ground_state": {"method": "r²SCAN", "program": "dft", "energy_above_hull_meV_per_atom": 38, "magnetic_order": "none"}, "notes_on_the_results": {"notes": ["Another cut of this face gives 0.82 J/m², as the mean of its two sides."]}, "run_times": {"this_property": ["The learned potential PET-OMat, first guess at the structure, which DFT may not use (12 atoms): 11 s on 4 vCPUs (AMD EPYC).", "The learned potential PET-OMat, screening and relaxations of candidate slabs, 3 runs (at most 112 atoms): from 49 s (1 face) to 2.6 min (12 faces) on 16 vCPUs, summing to 5.0 min.", "r²SCAN relaxation in a fixed cell, 5 runs (cell with vacuum): from 32 s (24 atoms, 49 k-points, 4 steps) to 2.4 min (72 atoms, 16 k-points, 5 steps) on 16 vCPUs (Intel Xeon), summing to 7.5 min.", "r²SCAN single point, 10 runs: from 18 s (12 atoms, 840 k-points) to 3.3 min (72 atoms, 30 k-points, cell with vacuum) on 16 vCPUs, summing to 14 min.", "Together these used 7.1 vCPU-hours.", "These runs were for 5 cuts of its faces together."]}}